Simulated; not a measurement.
{"formula": "Sc2Ni4ZnGa3", "space_group": "P-4m2", "property": "electric field gradients and quadrupole couplings", "method": {"name": "r²SCAN", "program": "our DFT code", "known_error": "In our tests on 74 crystals, 83 quadrupole couplings of various elements lay typically 10% from the measured ones, and within 25% four times in five, though small ones can be far off."}, "notes": ["The gradients are for atoms at rest. Vzz is the tensor's principal value of largest size. A coupling is the size of eQVzz/h, for the isotope's tabulated quadrupole moment Q (Stone, IAEA, INDC(NDS)-0833, 2021). A site's number counts its element's sites in the structure's order."], "caution": "Some of these results are doubtful; see the notes after them.", "values": {"sites": {"Sc": {"Vzz_1e21_V_per_m2": 2.92, "asymmetry": 0.14, "isotope": "45Sc", "quadrupole_coupling_size_MHz": 15.5, "highest_NQR_line_MHz": 3.32}, "Ni1": {"Vzz_1e21_V_per_m2": 1.67, "asymmetry": 0.0, "isotope": "61Ni", "quadrupole_coupling_size_MHz": 6.56, "highest_NQR_line_MHz": 3.28}, "Ni2": {"Vzz_1e21_V_per_m2": 1.76, "asymmetry": 0.0, "isotope": "61Ni", "quadrupole_coupling_size_MHz": 6.88, "highest_NQR_line_MHz": 3.44}, "Ni3": {"Vzz_1e21_V_per_m2": -2.24, "asymmetry": 0.09, "isotope": "61Ni", "quadrupole_coupling_size_MHz": 8.77, "highest_NQR_line_MHz": 4.39}, "Zn": {"Vzz_1e21_V_per_m2": -4.46, "asymmetry": 0.0, "isotope": "67Zn", "quadrupole_coupling_size_MHz": 13.2, "highest_NQR_line_MHz": 3.95}, "Ga1": {"Vzz_1e21_V_per_m2": -5.57, "asymmetry": 0.0, "Vzz_axis": "along c", "isotope": "69Ga", "quadrupole_coupling_size_MHz": 23.0, "highest_NQR_line_MHz": 11.5}, "Ga2": {"Vzz_1e21_V_per_m2": -6.72, "asymmetry": 0.01, "Vzz_axis": "along c (towards a neighbouring Ni)", "isotope": "69Ga", "quadrupole_coupling_size_MHz": 27.8, "highest_NQR_line_MHz": 13.9}}}, "structure": {"cell": {"a": 3.682, "c": 10.831}, "sites": [["Sc", "2g", 0, 0.5, 0.2631], ["Ni", "1a", 0, 0, 0], ["Ni", "1b", 0.5, 0.5, 0], ["Ni", "2g", 0, 0.5, 0.6504], ["Zn", "1c", 0.5, 0.5, 0.5], ["Ga", "1d", 0, 0, 0.5], ["Ga", "2g", 0, 0.5, 0.8645]], "relaxed_in": "r²SCAN", "starting_structure": "a calculated one from the Alexandria database"}, "ground_state": {"method": "r²SCAN", "program": "our DFT code", "energy_above_hull_meV_per_atom": 83, "magnetic_order": "none"}, "notes_on_the_results": {"notes": ["By Löwdin's projections, Ga1's p orbital along the axis of Vzz holds 1.05 electrons, and the two across it 0.94 each on average; Ga2's p orbital along the axis of Vzz holds 0.96 electrons, and the two across it 0.87 each on average. These counts move charge from anions to cations, so they compare only between sites with like neighbours, and to about 0.03 electron. In our tests an imbalance of under 0.2 electron followed the gradient poorly.", "The gradient at Ni1, Ni2 and Ni3 is less sure than the known error says. In our repeats of gradients over 0.3 × 10²¹ V/m² that passed our other checks, our DFT code's and VASP's sizes differed by over a quarter at 17 of 48 sites of Ni and 12 of 44 of Ir, against 4% of all others.", "At Sc, Ni1, Ni2, Ni3 and Zn, a coarser mesh of k-points may change the gradient by up to a quarter, or by 0.04 × 10²¹ V/m² where it is small."]}, "run_times": {"this_property": ["Our DFT code, r²SCAN single point with electric field gradients (10 atoms, 2,560 k-points): 69 s on 16 vCPUs (Intel Xeon).", "Our DFT code, r²SCAN single point with electric field gradients (10 atoms, 1,296 k-points): 2.2 min on 4 vCPUs (Intel Xeon).", "Our DFT code, r²SCAN single point (10 atoms, 588 k-points): 64 s on 4 vCPUs (Intel Xeon).", "Together these used 32 vCPU-minutes."]}}